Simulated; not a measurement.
{"property": "capture of carriers at a defect's level", "host": "diamond", "formula": "C", "space_group": "Fd-3m", "defect": "Ge on a site of C next to Mg on a site of C", "symbol": "Ge_C–Mg_C", "level": "(0/-1)", "series": ["Capture at the levels of Ge_C–Mg_C in diamond", "Capture at the (0/-1) level of Ge_C in diamond, alone and with a neighbouring defect", "Capture at the (0/-1) level of Mg_C in diamond, alone and with a neighbouring defect"], "method": "Every value is calculated by DFT, and not measured, in our plane-wave PAW DFT code. Each is under its method's name: the screened hybrid HSE06; DD-r²SCAN, which is r²SCAN with a share of 1/ε∞ = 0.173 of unscreened exact exchange; the middle-range hybrid HISS; or plain r²SCAN, whose gap is too narrow. The cell has 216 sites, on r²SCAN's lattice, with a shifted 2×2×2 k-mesh and smooth cutoffs centred on 390 eV (HSE06, DD-r²SCAN, HISS and r²SCAN). Each charge's start came from a search of many sites, shapes and spins in r²SCAN and HSE06, on an earlier build. HSE06 relaxed those starts. To find two states that a downhill path joins, one charge's structure is then given the other charge and relaxed. Each method relaxed both states at those spins, and followed each along the line through the minima, with closed shells kept unpolarised. Lower electronic states were searched for at both minima's structures, and not at the other points. The points take a looser SCF tolerance than the default, which moved a test's energy by under 0.2 meV. Where the carrier leaves its orbital on the defect, the difference of the two curves is extended as a straight line. Levels have Kumagai and Oba's correction (Phys. Rev. B 89, 195205), and count from that method's own band edges. Cross-sections follow Alkauskas, Yan and Van de Walle (Phys. Rev. B 90, 075202), on each method's anharmonic curves. All take HSE06's electron–phonon coupling with the bands within 26 meV of the edge, uncorrected for the cell's charge, and a point charge's Sommerfeld factor at HSE06's harmonic mean mass. That analysis is by our own code. There is no spin–orbit coupling, dispersion term, vibrational entropy or narrowing of the gap by vibrations.", "lab_check": {"result": "This kind missed most of the marks that were set before it was compared with measurements. Only its levels passed. The figures are HSE06's, mostly for Si, Ge and GaN, and no gate oxide or silicon nitride was checked.", "levels": "Passed in HSE06 and DD-r²SCAN, and missed in the other two. 55 of 57 were found, and missed by 0.13 eV on average (10% of the gap), and by up to 0.67. DD-r²SCAN's missed by 0.13, HISS's by 0.18 and r²SCAN's by 0.28. Differences within a host missed by 0.14 eV, which is 90% of their mean size, though those over 0.2 eV had the right sign in 93% of pairs. The only three in oxides (Ga₂O₃ and ZnO) were all about 0.4 eV too shallow (34 to 71% of their depth). HSE06's gaps of GaN and AlN are 8% too narrow, and the other hybrids' 5 to 16% too wide. Oxides' gaps may be further off.", "relaxation_energies": "Missed. 20 were too large by 0.17 eV on average (53% of the measured mean), as an offset and not a factor, and the other hybrids' were larger still. In GaN about 0.07 eV of that comes from how the measured ones are defined. Changes within a host were good to 28%, and those over 0.1 eV had the right sign in 96% of pairs. Ten phonon energies were 37% too low, largely as they leave out the ions beyond the cell.", "light": "Missed. All 16 energies were too low, by 0.45 eV on average (17%; DD-r²SCAN's missed by 12% and HISS's by 11%) and by up to 1.3 in ZnO, though changes over 0.2 eV within a host all had the right sign. Ten widths in GaN were within 11% on average, but their order was unreliable.", "cross_sections": "Missed badly. 30 of 44 got a value. The 16 that release under three times their relaxation energy were off by a median factor of 10, and by up to 10⁵. The other 14 were off by a median factor of about 6,000, and by up to 10¹⁰ or more, nearly all too low, as were all 7 at attractive centres.", "barriers": "Missed. The cross-sections' own had a value for only 11, which missed by 0.02 eV on average, or as much as their size. Of the 16 classical barriers on the curves, 8 were under 0.1 eV, and the rest were 0.12 to 2.3 eV. So a high barrier or a small cross-section here doesn't show that the real capture is slow."}, "known_error": "A random sample, of 69 levels of 25 defects, was repeated in HSE06 in a cell about twice as large, at one k-point. In gaps over 2 eV the levels moved by 0.3% of the gap on average, the relaxation energies by 1.5% of their mean and the barriers by 5% of theirs. In narrower gaps those were 1.3%, 7% and 27%, the last mostly in a few cases. Cross-sections typically moved under twofold, but at worst by over 10⁵ (in Ge). By the later, fuller set of those repeats, about one in nine distances between the minima, and one in seven Huang–Rhys factors, moved by 10% or more. Searching 26 crossings in all coordinates changed their barriers by about 20% of their mean, and lowered 5 by over 0.1 eV. In a small cell, VASP's HSE06 repeated 172 sums of the two relaxation energies to 0.3% of their mean in the wider gaps, and to 0.5% in the narrower. In one more it ended in another electronic state, and was 55% higher. A barrier that rests on an extended curve is rough. Searching 61 defects again, with three times the random moves, found a lower state at 7 of their 183 stable charges (4%).", "definitions": "Q is the mass-weighted distance along the straight line from the higher charge's minimum (x = 0) to the lower's (x = 1). A charge's relaxation energy is its energy at the other's structure above its own minimum. Its phonon energy is from the cell's curvature along Q about that minimum, and its Huang–Rhys factor counts the phonons in its relaxation. A barrier on the curves is the least classical energy at which the two states meet, with the carrier at its band's edge. Tunnelling or a crossing off the line can make a real activation energy far lower, and a repulsive centre's field adds to it. Marcus's is (released − λ)²/4λ, for the mean relaxation energy λ, where the two are within twofold. A capture is inverted if it releases more than the final charge's relaxation energy. Light's energies are vertical ones, between the level and that band's edge. They're given where they lie in the gap and both charges keep the carrier on the defect, and don't show that it glows. A width is at half height, for a Gaussian. It takes one vibration along the line for all those in the cell, and so is narrower than they would give wherever soft and stiff ones both take part. A cross-section is for direct capture by many phonons alone, into one final structure, and is the coefficient over √(3kT/m), with the density-of-states mass. It leaves out capture through excited or hydrogen-like states, other vibrations, Auger capture and light, so a real one can be far larger. The carrier is taken to be in its band, though many oxides trap holes by themselves. A host's atom between the sites, with an empty site beside it, has sometimes just swung aside by about 1 Å, with its bonds whole. A small v is a vacancy.", "notes_with_values_in_HSE06_unless_they_name_another_method": ["Some of these results are doubtful; see the notes after them."], "band_gap_eV": {"HSE06": 5.29, "DD-r²SCAN": 5.59, "HISS": 6.02, "r²SCAN": 4.36}, "level_above_valence_band_eV": {"HSE06": 4.54, "DD-r²SCAN": 4.56, "HISS": 4.93, "r²SCAN": 3.89}, "distance_between_the_minima_u½Å": {"HSE06": 2.1, "DD-r²SCAN": 2.08, "HISS": 2.15, "r²SCAN": 2.05}, "longest_move_of_an_atom_Å": {"HSE06": 0.37, "DD-r²SCAN": 0.36, "HISS": 0.38, "r²SCAN": 0.36}, "states": [{"charge": 0, "net_spin_μB": 0, "structure_in_HSE06": "One Ge lies 0.40 Å from a 4-fold site of C, with 6 C at 1.86 to 2.33 Å and 1 Mg at 2.22 Å. One Mg lies between the sites, with 9 C at 1.83 to 2.12 Å and 1 Ge at 2.22 Å. A 4-fold site of C is empty, 1.15 Å from the Ge and 1.08 Å from the Mg. Those two atoms are 2.22 Å apart.", "relaxation_energy_eV": {"HSE06": 1.52, "DD-r²SCAN": 1.5, "HISS": 1.68, "r²SCAN": 1.36}, "phonon_energy_meV": {"HSE06": 75, "DD-r²SCAN": 75, "HISS": 77, "r²SCAN": 73}, "Huang_Rhys_factor": {"HSE06": 20.0, "DD-r²SCAN": 20.0, "HISS": 22.0, "r²SCAN": 19.0}}, {"charge": -1, "net_spin_μB": 1, "structure_in_HSE06": "One Ge lies 0.38 Å from a 4-fold site of C, with 6 C at 1.86 to 2.37 Å and 1 Mg at 2.25 Å. One Mg lies between the sites, with 9 C at 1.80 to 2.22 Å and 1 Ge at 2.25 Å. A 4-fold site of C is empty, 1.17 Å from the Ge and 1.09 Å from the Mg. Those two atoms are 2.25 Å apart. Of the host's other atoms, these have drawn apart: C–C from 1.54 to 2.26 Å.", "relaxation_energy_eV": {"HSE06": 0.56, "DD-r²SCAN": 0.66, "HISS": 0.65, "r²SCAN": 0.55}, "phonon_energy_meV": {"HSE06": 66, "DD-r²SCAN": 68, "HISS": 69, "r²SCAN": 66}, "Huang_Rhys_factor": {"HSE06": 8.4, "DD-r²SCAN": 9.7, "HISS": 9.5, "r²SCAN": 8.3}}], "electron_capture": {"reaction": "Ge_C–Mg_C(0) + e⁻ → Ge_C–Mg_C(-1)", "centre": "neutral", "energy_released_eV": {"HSE06": 0.76, "DD-r²SCAN": 1.03, "HISS": 1.09, "r²SCAN": 0.47}, "barrier_rests_on_an_extended_curve_in": "HSE06, DD-r²SCAN, HISS and r²SCAN", "emitted_light_eV": {"HSE06": 0.2, "DD-r²SCAN": 0.37, "HISS": 0.43}, "absorbed_light_that_frees_the_carrier_eV": {"HSE06": 2.27, "DD-r²SCAN": 2.53, "HISS": 2.77, "r²SCAN": 1.83}, "direct_multiphonon_cross_section_at_300_K_cm²": {"HSE06": 1.9e-17, "DD-r²SCAN": 1.8e-16, "HISS": 5.9e-17, "r²SCAN": 1.8e-18}, "its_range_among_the_hybrids_in_decades": 1.0, "in_HSE06": {"coupling_eV_per_u½Å": 0.05, "coupling_taken_at": "Ge_C–Mg_C(-1)", "Sommerfeld_factor_at_300_K": 1.0, "coefficient_at_300_K_cm³_per_s": 3.1e-10, "cross_section_cm²": {"150 K": 6e-18, "450 K": 5.6e-17}, "its_activation_energy_near_300_K_eV": 0.07}}, "hole_capture": {"reaction": "Ge_C–Mg_C(-1) + h⁺ → Ge_C–Mg_C(0)", "centre": "attractive", "energy_released_eV": {"HSE06": 4.54, "DD-r²SCAN": 4.56, "HISS": 4.93, "r²SCAN": 3.89}, "barrier_on_the_curves_eV": {"HSE06": "over 2.5", "DD-r²SCAN": "over 2.5", "HISS": "over 2.5", "r²SCAN": "over 2.5"}, "emitted_light_eV": {"HSE06": 3.02, "DD-r²SCAN": 3.06, "HISS": 3.25, "r²SCAN": 2.53}, "its_width_at_0_K_eV": {"HSE06": 0.5, "DD-r²SCAN": 0.51, "HISS": 0.54, "r²SCAN": 0.47}, "absorbed_light_that_frees_the_carrier_eV": {"HSE06": 5.09, "DD-r²SCAN": 5.21, "HISS": 5.58}, "doubts_on_the_cross_section": "An attractive centre often captures much faster through its hydrogen-like states.", "direct_multiphonon_cross_section_at_300_K_cm²": {"HSE06": "under 1e-24", "DD-r²SCAN": "under 1e-24", "HISS": "under 1e-24", "r²SCAN": "under 1e-24"}, "in_HSE06": {"coupling_eV_per_u½Å": 0.041, "coupling_taken_at": "Ge_C–Mg_C(-1)", "Sommerfeld_factor_at_300_K": 16.0}}, "agreement_between_methods": {"the_level_lies": {"in the gap's upper half": "HSE06, DD-r²SCAN, HISS and r²SCAN"}, "the_lower_barrier_on_the_curves_is": {"the electron's": "HSE06, DD-r²SCAN, HISS and r²SCAN"}, "the_electron's_capture_is": {"inverted": "HSE06, DD-r²SCAN and HISS", "not inverted": "r²SCAN"}, "the_hole's_capture_is": {"inverted": "HSE06, DD-r²SCAN, HISS and r²SCAN"}, "range_of_λ_among_the_hybrids_as_percent_of_its_mean": 12}, "atoms_in_HSE06": {"orbital_that_takes_the_carrier": "By Löwdin's projections at x = 0.5 and one k-point, which can make like atoms differ, it has 29% on C3 (mostly p), 27% on C4 (mostly p) and 8% on Ge1 (mostly s), and 5% on the half of the atoms that is furthest from the defect.", "bonds_and_near_distances_that_change_most_Å_from_0_to_-1": ["C4–C3 1.633 → 2.255", "C3–Ge1 2.332 → 2.005", "C11–Mg1 2.116 → 2.217", "C10–C4 1.619 → 1.530", "C12–C4 1.619 → 1.529", "C5–Mg1 1.860 → 1.915"], "columns": "atom | place at x = 0, in Å from the defect's middle | move to x = 1, in Å | moments at x = 0 and 1, in μB", "nearest_atoms": ["Ge1 | -0.65 0.65 -0.65 | 0.02 0.07 0.02 | 0.00 0.03", "Mg1 | 0.63 -0.63 0.63 | 0.07 0.12 0.06 | 0.00 0.04", "C1 | 0.96 -0.96 -1.13 | 0.01 -0.01 0.04 | 0.00 0.00", "C2 | -1.13 -0.96 0.96 | 0.04 -0.01 0.01 | 0.00 0.00", "C3 | 0.96 1.13 0.96 | -0.24 0.16 -0.24 | 0.00 0.32", "C4 | 1.85 0.08 1.85 | 0.12 -0.21 0.12 | 0.00 0.26", "C5 | -0.08 -1.85 1.85 | 0.02 -0.01 -0.01 | 0.00 0.01", "C6 | 1.85 -1.85 -0.08 | -0.01 -0.01 0.02 | 0.00 0.01", "C7 | -1.83 -0.16 -1.83 | 0.02 0.01 0.02 | 0.00 0.00", "C8 | 0.16 1.83 -1.83 | -0.01 0.03 -0.04 | 0.00 0.01", "C9 | -1.83 1.83 0.16 | -0.04 0.03 -0.01 | 0.00 0.01", "C10 | 0.89 -0.89 2.72 | 0.04 -0.05 0.03 | 0.00 0.02", "C11 | 0.89 -2.72 0.89 | 0.00 0.01 0.00 | 0.00 0.00", "C12 | 2.72 -0.89 0.89 | 0.03 -0.05 0.04 | 0.00 0.02"]}, "curves_in_HSE06": {"columns": "x | Q in u½Å | the cell's energy in eV above its own minimum, of Ge_C–Mg_C(0) | of Ge_C–Mg_C(-1). Brackets mark a point that the curve leaves out, as one charge's electrons are changing their state there or before it, and a dash one that wasn't obtained.", "points": ["-0.66 | -1.38 | 2.677 | (2.765)", "-0.53 | -1.11 | 1.463 | (1.648)", "-0.38 | -0.81 | 0.643 | (0.938)", "-0.26 | -0.55 | 0.254 | (0.640)", "0.00 | 0.00 | 0.000 | (0.556)", "0.25 | 0.52 | 0.143 | (0.760)", "0.50 | 1.05 | 0.480 | 0.529", "0.75 | 1.57 | 0.941 | 0.143", "1.00 | 2.10 | 1.515 | 0.000", "1.25 | 2.62 | 2.216 | 0.147", "1.50 | 3.16 | 3.091 | 0.605", "1.76 | 3.70 | 4.199 | 1.412", "2.02 | 4.24 | 5.608 | 2.621"]}, "host_crystal": {"primitive_cell_Å": ["0.0000 1.7799 -1.7799", "-1.7799 -1.7799 0.0000", "0.0000 1.7799 1.7799"], "supercell_matrix": [[-3, 0, 3], [-3, 0, -3], [-3, -6, -3]], "nearest_image_Å": 10.7, "means_over_directions_in_r²SCAN": {"optical_permittivity": 5.78, "static_permittivity": 5.78}, "masses_of_one_band_and_valley_in_HSE06": {"electron": {"density_of_states": 0.48, "harmonic_mean": 0.37}, "hole": {"density_of_states": 0.61, "harmonic_mean": 0.33}}}, "notes_on_the_results": {"notes_with_values_in_HSE06_unless_they_name_another_method": ["In Ge_C–Mg_C(0), Mg has left its site.", "In Ge_C–Mg_C(-1), Mg has left its site.", "In HSE06, DD-r²SCAN, HISS and r²SCAN the carrier changes its orbital on the defect between the minima. The curves keep to one orbital, so barriers beyond that change are less sure."]}, "run_times": ["HSE06 relaxation and search for lower electronic states in our DFT code, 3 runs (216 atoms): 23 to 29 s each on one H100.", "HSE06 in our DFT code: both charges' relaxations, the points of both curves, and the searches for lower electronic states (216 atoms): 184 s on one H100.", "HSE06 relaxation of the perfect supercell, and band edges in the primitive cell, in our DFT code (216 atoms): 9 s on one H200.", "HSE06 electron–phonon couplings with the band edges in our DFT code (216 atoms): 76 s on one H100.", "DD-r²SCAN in our DFT code: both charges' relaxations, the points of both curves, and the searches for lower electronic states (216 atoms): 200 s on one H100.", "DD-r²SCAN relaxation of the perfect supercell, and band edges in the primitive cell, in our DFT code (216 atoms): 15 s on one H200.", "HISS in our DFT code: both charges' relaxations, the points of both curves, and the searches for lower electronic states (216 atoms): 258 s on one H100.", "HISS relaxation of the perfect supercell, and band edges in the primitive cell, in our DFT code (216 atoms): 27 s on one H200.", "r²SCAN in our DFT code: both charges' relaxations, the points of both curves, and the searches for lower electronic states (216 atoms): 880 s on 32 vCPUs (AMD EPYC 9755).", "r²SCAN relaxation of the perfect supercell, and band edges in the primitive cell, in our DFT code (216 atoms): 27 s on 32 vCPUs (Intel Xeon)."]}